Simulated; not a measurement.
{"formula": "AgCl", "space_group": "Fm-3m", "property": "the electronic and static permittivities, Born charges and optical vibrations at Γ", "method": {"name": "the dielectric response, starting from the crystal as relaxed in r²SCAN+rVV10", "program": "our DFT code", "run_in": "r²SCAN+rVV10", "as_run": ["Our DFT code calculated the response to a field by perturbation theory in r²SCAN, and the vibrations at Γ from displacements in r²SCAN+rVV10, for the relaxed crystal."], "by_quantity": ["birefringence: r²SCAN, of the electrons alone, at long wavelengths; in size", "electronic permittivity: r²SCAN", "refractive index: r²SCAN, of the electrons alone, at long wavelengths"], "in_general": "Perturbation theory gives the electronic permittivity and, except in most magnets, the Born charges. Where it can't take the ground state's functional, another stands in. Harmonic vibrations give the ions' part. Against measurements, r²SCAN's electronic permittivity was typically 5% off (HSE06's 2%), at worst 31% high or 66% low, and the top frequency 3%. Across 120 crystals, r²SCAN's static permittivity was typically 4% off below 20, and 21% above. Our DFT code gives the electrons' response and force constants. A repeat uses VASP. Our own scripts take slopes where runs give only forces or Berry phases, impose symmetry and sum rules, find the modes, and apply Gonze and Lee's formulas."}, "notes": ["Our DFT code calculated the response to a field by perturbation theory in r²SCAN, and the vibrations at Γ from displacements in r²SCAN+rVV10, for the relaxed crystal."], "structure": {"cell": {"a": 5.499}, "sites": [["Ag", "4a", 0, 0, 0], ["Cl", "4b", 0.5, 0.5, 0.5]], "relaxed_in": "r²SCAN+rVV10", "starting_structure": "a measured one from the Crystallography Open Database"}, "values": {"electronic_permittivity": "4.6 (in r²SCAN)", "static_permittivity": 10.0, "refractive_index": "2.145 (in r²SCAN)", "birefringence": "0 (in r²SCAN)", "lowest_optical_vibration_at_Γ_in_cm⁻¹": 126, "highest_vibration_at_Γ_without_the_longitudinal_shift_in_cm⁻¹": 126, "highest_vibration_at_Γ_with_the_longitudinal_shift_in_cm⁻¹": 187}, "notes_on_the_results": {"notes": ["Electronic permittivity ε∞, with the ions held: 4.60. Well below the gap and above the vibrations, the mean gives a refractive index of 2.145.", "Born charges in e, as means over directions: Ag +1.40, Cl −1.40.", "Static permittivity, with the ions free and the cell held: 10.0. The ions' part comes from the vibration at 126 cm⁻¹, whose kinetic energy is 75% Cl and 25% Ag.", "Optical vibrations at Γ, without the longitudinal shift, in cm⁻¹: 126* (×3). Those marked * are infrared-active. With the field that a long polar wave brings, the highest frequency in any direction is 187 cm⁻¹."]}, "run_times": {"this_calculation": ["Our DFT code, r²SCAN+rVV10 finite-difference Γ-point phonons with their ground state (2 atoms, 6×6×6 k-mesh): 33 s on 4 vCPUs (Intel Xeon).", "Our DFT code, r²SCAN DFPT permittivity and Born charges with their ground state (2 atoms, 6×6×6 k-mesh, 6×6×6 k-mesh for the field's response in a reduced basis): 68 s on 4 vCPUs (Intel Xeon).", "Together these used 6.7 vCPU-minutes."]}}